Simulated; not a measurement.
{"material": "amorphous SiO₂/largely crystalline HfO₂ with an oxide layer of 50% Ca and 50% Sc", "family": "dipole layers between amorphous silica and largely crystalline hafnia", "design": {"dopant": "Sc", "codopant": "Ca", "share": 50}, "added_cations_1e14_per_cm2": {"Ca": 3.63, "Sc": 3.63}, "method": "Learned potentials made this structure. NEP89 quenched the two films, and PET-MAD relaxed them, and then, with every mass set to 25 u, melted the middle of the stack at 5000 K, held it at 3200 K for 4.5 ps, cooled it to 1400 K in 9 ps and then to 100 K, and relaxed it. r²SCAN at 500 eV (PAW, Γ point, dipole correction) then relaxed it for up to 12 steps, towards 0.12 eV/Å. Atoms tagged 0 stayed where the potentials put them, and those tagged 2 moved as one body. The undoped stacks' and crystalline oxides' values were calculated beforehand in the DFT code, with the same PAW files. A threshold shift is the vacuum step of a blank, which is the same stack with a layer of HfO₂, less this stack's.", "check_against_measurements": "This method missed its check: for six elements, differences between mean shifts were 0.32 V off, where 0.25 was allowed and predicting no change gives 0.44. That supports a large change's direction, and not its size. The other quantities are unchecked. No measured shift was compared for Ca. Measured with Sc alone, in other stacks: −0.05 V for a whole film of its oxide, with fixed charge taken out (Adachi et al., ECS Transactions 11(4), 157, 2007).", "limits": "There is no silicon channel, gate metal or fixed charge, and the layer was put at the interface by hand. The potentials have no explicit long-range electrostatics. PET-MAD's energies favour large dipoles more than r²SCAN's do, so it probably exaggerates differences between layers. The slab's free faces can set its gap. The melt's height is fixed by an assumed volume for each oxide, which the added thickness mostly repeats.", "note": "This is one small glass. Its step scatters from glass to glass by 0.6 to 1.2 V, depending on the layer, so only the mean of many is a prediction. A state's shares are as the DFT code divides it among the atoms, and another division would give other shares.", "zero_of_the_shifts": "The blank only adds HfO₂ to HfO₂, which should shift nothing, yet its vacuum step lies 0.26 ± 0.05 V from that of the stack with no layer, for an unknown cause. So the zero of these shifts is unsure by about that much, and those from the blank were mostly more negative than the measured ones.", "threshold_shift_of_all_cells_V": {"mean": -0.496, "standard_error": 0.076, "cells": 128, "mean_from_the_stack_with_no_layer": -0.231}, "r2SCAN": {"vacuum_step_hafnia_less_silica_eV": -0.481, "slab_gap_eV": 4.34, "highest_filled_state_shares": {"O": 0.95, "Si": 0.0, "Hf": 0.05, "Ca": 0.0, "Sc": 0.0}, "lowest_empty_state_shares": {"O": 0.49, "Si": 0.12, "Hf": 0.04, "Ca": 0.04, "Sc": 0.31}, "threshold_shift_V": -1.043, "largest_force_left_eV_per_angstrom": 0.084, "dopants": {"Ca": {"effective_coordination_number": 4.88, "oxygen_bond_angstrom": 2.423, "share_of_its_oxygens_on_Si": 0.69, "share_of_its_oxygens_on_Hf": 0.5}, "Sc": {"effective_coordination_number": 4.04, "oxygen_bond_angstrom": 2.034, "share_of_its_oxygens_on_Si": 0.72, "share_of_its_oxygens_on_Hf": 0.33}}, "Si_O_Si_bridges": 38, "oxygens_on_one_Si": 20, "O_O_bonds": 0}, "structure_from_the_learned_potentials": {"cell_angstrom": [10.5, 10.5, 29.0], "elements": "O Si Si O O O Si O O O O Si O Si Si O Si Si O O O Si Si O O O O O O O O O Si O O O Si Si O O O Si O O O O Si O Si O Si O O O O Si O O Si Si O O Si Si O O Si O Si O O O Hf O O Hf O O Hf O O O Hf Hf Hf O O Hf O O Hf O O Hf O O O Hf O O O O O O Hf Hf O O O O O O O O O O O Hf Hf O O O O O O Hf Hf O O Hf O O Hf Hf Hf O O O O Hf O Hf Hf Hf Ca O Ca O O O Sc O O Ca O O Sc O Sc O Sc Ca", "tags": "110111100111101011111011101101111001010000000011000001100111110010010000122122112221122122111222111111122111211212221221112122122211222221111221111111111111111111", "positions_angstrom": [[1.45, 2.374, 9.609], [1.695, 8.083, 9.558], [0.545, 3.571, 8.985], [9.411, 2.051, 14.857], [10.052, 4.132, 10.174], [0.185, 7.096, 16.527], [8.974, 9.176, 13.512], [4.433, 6.752, 5.398], [5.133, 9.379, 5.894], [9.492, 9.558, 10.614], [4.856, 5.449, 9.643], [9.492, 7.944, 10.84], [7.079, 2.853, 16.027], [8.955, 9.348, 7.035], [3.447, 9.897, 11.314], [5.259, 4.156, 5.454], [8.529, 2.141, 16.262], [4.441, 5.611, 14.307], [5.973, 10.392, 15.78], [5.578, 1.75, 10.436], [8.606, 3.268, 12.226], [8.358, 6.497, 8.288], [2.459, 4.589, 12.719], [8.091, 10.356, 12.846], [5.705, 6.599, 14.454], [4.256, 7.725, 7.836], [8.664, 6.909, 9.876], [9.414, 2.979, 17.336], [6.817, 6.023, 8.212], [8.601, 5.428, 15.567], [0.503, 4.621, 15.809], [2.299, 8.981, 15.285], [5.736, 0.346, 9.66], [9.848, 2.943, 8.011], [9.446, 10.3, 8.249], [2.261, 9.333, 10.379], [4.066, 5.213, 5.832], [1.821, 2.116, 11.177], [5.896, 3.523, 7.864], [5.955, 1.586, 5.939], [10.474, 4.151, 5.722], [6.244, 3.152, 6.319], [1.408, 8.662, 8.072], [2.59, 8.597, 5.831], [10.284, 9.016, 6.109], [8.441, 7.936, 7.609], [8.638, 3.327, 10.609], [8.86, 1.694, 10.24], [6.064, 0.06, 6.553], [7.864, 3.404, 6.132], [1.165, 8.214, 6.539], [2.559, 4.74, 5.385], [1.379, 4.453, 7.888], [7.228, 10.236, 9.704], [0.605, 1.876, 12.149], [1.242, 4.994, 6.336], [0.971, 6.608, 6.368], [2.605, 6.733, 9.51], [9.939, 5.607, 16.492], [8.762, 0.16, 9.678], [4.807, 9.781, 10.469], [7.315, 4.089, 9.953], [9.262, 3.897, 6.796], [3.867, 6.323, 8.625], [3.058, 1.034, 11.433], [5.434, 0.229, 8.052], [4.122, 8.143, 6.237], [0.519, 7.532, 10.517], [6.134, 4.733, 8.926], [9.126, 5.378, 7.438], [7.634, 10.082, 6.395], [3.843, 5.244, 7.431], [7.496, 9.323, 16.581], [5.558, 7.691, 21.799], [5.557, 10.414, 21.605], [10.397, 7.565, 18.588], [9.057, 7.691, 21.797], [7.309, 5.205, 23.56], [2.395, 5.208, 19.435], [10.197, 1.594, 19.741], [9.06, 10.414, 21.606], [0.307, 2.764, 23.61], [9.057, 3.912, 23.187], [9.099, 0.0, 19.428], [5.957, 4.623, 19.623], [3.806, 5.205, 23.56], [9.056, 2.44, 21.797], [2.481, 7.427, 16.531], [3.807, 8.013, 23.612], [7.307, 2.763, 23.615], [9.612, 3.563, 19.15], [4.808, 4.429, 15.365], [8.509, 0.655, 16.996], [9.059, 9.161, 23.189], [0.308, 8.013, 23.612], [0.308, 10.456, 23.563], [9.235, 7.854, 12.461], [3.011, 2.215, 18.436], [7.655, 3.658, 19.508], [9.018, 8.931, 18.051], [9.596, 5.513, 18.097], [2.72, 3.478, 11.494], [1.354, 3.51, 18.96], [0.306, 5.206, 23.56], [2.058, 3.911, 23.187], [6.631, 5.589, 16.067], [4.337, 7.819, 16.901], [4.171, 9.069, 19.419], [7.307, 10.454, 23.562], [5.682, 5.368, 17.807], [7.332, 0.884, 19.978], [9.059, 5.165, 21.603], [3.971, 3.784, 19.437], [2.058, 10.414, 21.605], [5.558, 5.165, 21.604], [5.558, 2.44, 21.8], [1.805, 8.167, 18.282], [5.558, 3.912, 23.187], [7.307, 6.576, 22.087], [0.621, 6.31, 19.985], [8.312, 8.659, 14.88], [0.208, 9.244, 19.882], [2.058, 2.44, 21.797], [3.988, 6.43, 19.897], [3.808, 2.764, 23.613], [3.807, 1.325, 22.088], [5.434, 7.508, 18.603], [7.308, 8.013, 23.614], [2.057, 5.165, 21.604], [2.058, 9.161, 23.188], [6.826, 6.487, 19.876], [2.522, 5.546, 17.455], [0.307, 6.575, 22.086], [5.558, 9.162, 23.189], [0.306, 1.325, 22.087], [2.057, 7.692, 21.796], [3.807, 10.455, 23.563], [3.028, 6.276, 14.799], [3.024, 2.398, 16.422], [2.24, 9.742, 19.562], [1.88, 0.493, 18.085], [7.307, 1.326, 22.089], [3.807, 6.576, 22.086], [5.475, 0.228, 19.393], [1.089, 0.299, 15.757], [3.465, 9.138, 12.706], [4.657, 8.933, 14.673], [1.343, 5.703, 12.574], [4.088, 5.003, 12.821], [6.49, 9.288, 18.474], [2.483, 4.211, 15.849], [2.069, 3.645, 13.964], [6.912, 7.361, 16.885], [1.504, 8.031, 13.252], [3.598, 1.004, 20.026], [4.987, 1.52, 17.936], [4.684, 2.483, 12.067], [4.988, 1.838, 13.77], [9.314, 1.365, 12.929], [10.448, 9.857, 13.785], [5.3, 1.86, 15.788], [10.172, 4.277, 13.732]]}, "structure_after_r2SCAN": {"cell_angstrom": [10.5, 10.5, 29.0], "elements": "O Si Si O O O Si O O O O Si O Si Si O Si Si O O O Si Si O O O O O O O O O Si O O O Si Si O O O Si O O O O Si O Si O Si O O O O Si O O Si Si O O Si Si O O Si O Si O O O Hf O O Hf O O Hf O O O Hf Hf Hf O O Hf O O Hf O O Hf O O O Hf O O O O O O Hf Hf O O O O O O O O O O O Hf Hf O O O O O O Hf Hf O O Hf O O Hf Hf Hf O O O O Hf O Hf Hf Hf Ca O Ca O O O Sc O O Ca O O Sc O Sc O Sc Ca", "tags": "110111100111101011111011101101111001010000000011000001100111110010010000122122112221122122111222111111122111211212221221112122122211222221111221111111111111111111", "positions_angstrom": [[1.446, 2.352, 9.569], [1.696, 8.079, 9.55], [0.545, 3.571, 8.985], [9.669, 1.933, 14.784], [10.052, 4.117, 10.178], [0.344, 7.076, 16.336], [9.084, 9.145, 13.424], [4.433, 6.752, 5.398], [5.133, 9.379, 5.894], [9.501, 9.533, 10.599], [4.86, 5.455, 9.636], [9.494, 7.914, 10.809], [7.287, 2.68, 15.836], [8.955, 9.348, 7.035], [3.452, 9.907, 11.274], [5.259, 4.156, 5.454], [8.749, 2.07, 16.163], [4.594, 5.708, 14.087], [6.182, 10.352, 15.644], [5.616, 1.746, 10.415], [8.611, 3.212, 12.216], [8.358, 6.497, 8.288], [2.631, 4.648, 12.524], [8.124, 10.315, 12.847], [5.85, 6.706, 14.228], [4.256, 7.725, 7.836], [8.646, 6.882, 9.87], [9.58, 2.979, 17.206], [6.817, 6.023, 8.212], [8.734, 5.417, 15.403], [0.663, 4.609, 15.583], [2.392, 9.041, 15.162], [5.751, 0.341, 9.648], [9.848, 2.943, 8.011], [9.446, 10.3, 8.249], [2.234, 9.329, 10.387], [4.066, 5.213, 5.832], [1.887, 2.164, 11.127], [5.896, 3.523, 7.864], [5.955, 1.586, 5.939], [10.474, 4.151, 5.722], [6.244, 3.152, 6.319], [1.408, 8.662, 8.072], [2.59, 8.597, 5.831], [10.284, 9.016, 6.109], [8.441, 7.936, 7.609], [8.637, 3.301, 10.608], [8.888, 1.671, 10.227], [6.064, 0.06, 6.553], [7.864, 3.404, 6.132], [1.165, 8.214, 6.539], [2.559, 4.74, 5.385], [1.379, 4.453, 7.888], [7.234, 10.214, 9.701], [0.679, 2.054, 12.142], [1.242, 4.994, 6.336], [0.971, 6.608, 6.368], [2.615, 6.737, 9.51], [10.1, 5.584, 16.293], [8.765, 0.139, 9.679], [4.794, 9.779, 10.408], [7.323, 4.075, 9.945], [9.262, 3.897, 6.796], [3.867, 6.323, 8.625], [3.068, 1.037, 11.404], [5.434, 0.229, 8.052], [4.122, 8.143, 6.237], [0.502, 7.496, 10.447], [6.134, 4.733, 8.926], [9.126, 5.378, 7.438], [7.634, 10.082, 6.395], [3.843, 5.244, 7.431], [7.692, 9.309, 16.48], [5.716, 7.697, 21.594], [5.715, 10.42, 21.4], [10.556, 7.547, 18.408], [9.216, 7.696, 21.592], [7.468, 5.21, 23.355], [2.554, 5.205, 19.233], [10.382, 1.607, 19.582], [9.218, 10.42, 21.401], [0.465, 2.77, 23.405], [9.216, 3.918, 22.982], [9.274, 0.016, 19.233], [6.105, 4.632, 19.412], [3.965, 5.211, 23.356], [9.214, 2.446, 21.592], [2.616, 7.466, 16.356], [3.965, 8.019, 23.407], [7.465, 2.769, 23.411], [9.767, 3.599, 19.013], [4.97, 4.52, 15.129], [8.745, 0.61, 16.958], [9.217, 9.167, 22.984], [0.466, 8.019, 23.407], [0.467, 10.461, 23.358], [9.245, 7.795, 12.413], [3.149, 2.216, 18.248], [7.803, 3.664, 19.324], [9.114, 8.846, 17.97], [9.767, 5.49, 17.897], [2.842, 3.507, 11.316], [1.53, 3.511, 18.75], [0.465, 5.211, 23.356], [2.216, 3.917, 22.982], [6.77, 5.674, 15.859], [4.48, 7.834, 16.712], [4.316, 9.076, 19.248], [7.466, 10.46, 23.358], [5.846, 5.348, 17.584], [7.494, 0.886, 19.773], [9.218, 5.17, 21.398], [4.129, 3.788, 19.226], [2.217, 10.42, 21.401], [5.716, 5.171, 21.399], [5.716, 2.446, 21.595], [1.975, 8.142, 18.129], [5.716, 3.917, 22.982], [7.465, 6.582, 21.882], [0.761, 6.278, 19.789], [8.597, 8.618, 14.846], [0.383, 9.252, 19.685], [2.216, 2.445, 21.593], [4.15, 6.424, 19.688], [3.966, 2.77, 23.408], [3.966, 1.33, 21.884], [5.56, 7.522, 18.432], [7.466, 8.019, 23.409], [2.215, 5.171, 21.399], [2.216, 9.167, 22.983], [6.968, 6.494, 19.665], [2.677, 5.564, 17.247], [0.465, 6.581, 21.881], [5.717, 9.167, 22.984], [0.464, 1.331, 21.882], [2.215, 7.697, 21.591], [3.966, 10.461, 23.359], [3.175, 6.367, 14.573], [3.138, 2.401, 16.231], [2.387, 9.749, 19.371], [2.035, 0.49, 17.874], [7.465, 1.331, 21.884], [3.965, 6.582, 21.881], [5.632, 0.233, 19.218], [1.366, 0.483, 15.565], [3.526, 9.13, 12.644], [4.808, 8.961, 14.541], [1.473, 5.715, 12.397], [4.251, 5.075, 12.603], [6.615, 9.289, 18.308], [2.676, 4.238, 15.673], [2.332, 3.676, 13.77], [7.037, 7.387, 16.714], [1.602, 8.014, 13.19], [3.744, 1.014, 19.824], [5.127, 1.506, 17.74], [4.732, 2.478, 12.046], [5.013, 1.707, 13.685], [9.41, 1.288, 12.87], [10.554, 9.877, 13.512], [5.504, 1.768, 15.669], [10.387, 4.167, 13.519]]}, "run_times": ["melt and quench of 2 cells with the learned potential PET-MAD, 64 runs (162 atoms): 2,606 to 8,072 s each on 4 vCPUs (AMD EPYC, Intel Xeon).", "r²SCAN relaxation, 128 runs (162 atoms): 84 to 991 s each on 16 vCPUs (AMD EPYC, Intel Xeon).", "HSE06 single point, 4 runs (162 atoms): 425 to 813 s each on 16 vCPUs (AMD EPYC, Intel Xeon)."]}